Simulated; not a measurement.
{"formula": "La2CoZnC", "space_group": "P4/mmm", "property": "relaxed structure and formation energy", "method": {"name": "r²SCAN", "program": "dft", "known_error": "On magnetic metals in our tests, it missed measured formation enthalpies by 0.08 eV per atom and volumes by 2% on average. Its competing phases and elements may have used any of our builds. Put on one zero, their energies agreed within 0.13 meV per atom in nine of ten, but about one magnetic run in fifty ended in another state."}, "notes": ["A learned potential took the relaxation's first steps, and DFT finished it. No distortion of lower symmetry was looked for, except any that an order of spins or orbitals brings, so the crystal may be unstable against one.", "The hull is built from a list of measured and predicted phases of these elements, in the same method. Most of those were relaxed by a learned potential and then loosely by DFT, which in a few left the potential's cell as it was.", "In our tests the cohesive energies of 22 transition metals missed by 0.4 eV per atom on average, and a compound carries its elements' errors in proportion.", "The states at the Fermi level are averaged over about 0.1 eV.", "Our list of phases has no other structure of this formula, so none was compared.", "r²SCAN puts the magnetic metals Cr, Fe and Co too low in energy beside many of their compounds, so one that has been made can seem unstable, most of all where that element is among its competing phases. In our tests, the formation energies of CoSb, Co₂P, Zr₂Co, HfCo₂, FeGe, FeSi and Cr₃Si lay about 0.1 to 0.2 eV per atom above measured ones, but those of Pt's alloys with Cr or Fe (CrPt₃, FePt, FePt₃ and Fe₃Pt) lay about as far below.", "r²SCAN can give a metal moments that are too large, or that the real one lacks, and can choose the wrong order."], "structure": {"cell": {"a": 5.39, "c": 3.647}, "sites": [["La", "2e", 0, 0.5, 0.5], ["Co", "1a", 0, 0, 0], ["Zn", "1c", 0.5, 0.5, 0], ["C", "1b", 0, 0, 0.5]], "relaxed_in": "r²SCAN", "before_relaxation": {"source": "a calculated one from the Alexandria database", "space_group": "P4/mmm", "cell": {"a": 5.366, "c": 3.654}, "sites": [["La", "2e", 0, 0.5, 0.5], ["Co", "1a", 0, 0, 0], ["Zn", "1c", 0.5, 0.5, 0], ["C", "1b", 0, 0, 0.5]]}}, "values": {"formation_energy_eV_per_atom": -0.249, "energy_above_hull_meV_per_atom": 19, "cohesive_energy_eV_per_atom": 4.58, "band_gap_eV": 0.0, "states_at_fermi_level_per_eV_per_atom": 0.62, "unenhanced_sommerfeld_coefficient_mJ_per_K2_per_mol_of_atoms": 1.45, "density_g_per_cm3": 6.49, "volume_Å3_per_atom": 21.19, "magnetic_order": "antiferromagnetic", "kind_of_order_is_decided_in_this_method": true, "net_moment_μB_per_formula_unit": 0.0, "dimensions_of_bonding": 3, "is_polar": false, "nearest_neighbours_Å": {"Co–C": 1.82, "La–C": 2.7, "La–Zn": 3.25}, "neighbours": {"La": "2 C at 2.70 Å (180° apart), 4 Co at 3.25 Å, 4 Zn at 3.25 Å and 6 La (2 at 3.65 and 4 at 3.81 Å)", "Co": "2 C at 1.82 Å (180° apart) and 8 La at 3.25 Å", "Zn": "8 La at 3.25 Å", "C": "2 Co at 1.82 Å (180° apart) and 4 La at 2.70 Å [CCo₂La₄ octahedron]"}, "shortest_distances_of_other_pairs_Å": {"Co–Co": 3.65, "Zn–Zn": 3.65, "Co–Zn": 3.81}, "lowest_mixture_of_other_formulas": [{"formula": "LaZn", "space_group": "Pm-3m", "share_of_atoms": 0.4, "formation_energy_eV_per_atom": -0.329, "structure_is_from": "the Materials Project"}, {"formula": "LaCoC2", "space_group": "Cc", "share_of_atoms": 0.4, "formation_energy_eV_per_atom": -0.307, "structure_is_from": "the Materials Project"}, {"formula": "LaCo", "space_group": "P6_3/mmc", "share_of_atoms": 0.2, "formation_energy_eV_per_atom": -0.07, "structure_is_from": "our own calculations"}], "energy_above_that_mixture_meV_per_atom": 19}, "notes_on_the_results": {"notes": ["The formation energy is relative to double hcp La, ferromagnetic fcc Co (lower in r²SCAN than its usual form), hcp Zn and graphite."]}, "run_times": {"relaxation_and_ground_state": ["The learned potential PET-OMat, first guess at the structure, which DFT may not use (5 atoms): 8 s on 4 vCPUs (AMD EPYC).", "r²SCAN single point, 14 runs: from 7 s (5 atoms, 400 k-points, light settings) to 28 s (5 atoms, 882 k-points, spin-polarised) on 4 vCPUs (AMD EPYC), summing to 3.6 min.", "r²SCAN single point, 7 runs (spin-polarised): from 13 s (20 atoms, 5×5×5 k-mesh, light settings) to 61 s (20 atoms, 256 k-points) on 16 vCPUs (AMD EPYC), summing to 2.7 min.", "r²SCAN relaxation, 2 runs (5 atoms, 350 k-points, spin-polarised, 5 steps): 24 to 29 s each on 4 vCPUs (AMD EPYC).", "r²SCAN relaxation, 3 runs (spin-polarised, 5 steps): from 13 s (10 atoms, 245 k-points) to 30 s (20 atoms, 105 k-points) on 16 vCPUs (AMD EPYC), summing to 57 s.", "r²SCAN single point with band energies (20 atoms, 256 k-points, bands at 110 k-points, spin-polarised): 85 s on 16 vCPUs (AMD EPYC).", "Together these used 1.7 vCPU-hours."]}}